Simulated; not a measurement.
{"formula": "InSnBr2Cl", "space_group": "Imm2", "property": "band gap", "method": {"name": "HSE06, without phonons or spin–orbit coupling, but for the values that name the coupling", "program": "dft", "known_error": "In our tests on 31 oxides and halides of Zn, Cd, Ga, In, Ge, Sn or Sb, HSE06's gap was nearly always narrower than the measured one, by 0.55 eV on average."}, "notes": ["The change that spin–orbit coupling makes to the gap is from HSE06 made self-consistent with it.", "If this is a halide perovskite, its gap with the coupling is far too narrow: in our tests by 0.5 eV with germanium, and in static cubic cells by 1.1 to 2.1 with tin and 1.5 with lead.", "Coordinates of k are in the reciprocal axes of the conventional cell."], "values": {"band_gap_eV": 1.09, "gap_type": "direct", "valence_top_at": "zone-boundary point k = (0, 1, 0)", "conduction_bottom_at": "zone-boundary point k = (0, 1, 0)", "least_direct_gap_eV": 1.09, "band_gap_with_spin_orbit_eV": 1.01, "gap_type_with_spin_orbit": "indirect, but nearly direct", "least_direct_gap_with_spin_orbit_eV": 1.04}, "structure": {"cell": {"a": 4.346, "b": 9.436, "c": 7.104}, "sites": [["In", "2a", 0, 0, 0], ["Sn", "2a", 0, 0, 0.4136], ["Br", "4d", 0, 0.2923, 0.8294], ["Cl", "2b", 0, 0.5, 0.2903]], "relaxed_in": "r²SCAN+rVV10", "starting_structure": "a calculated one, made by putting other elements into a structure from the Materials Project or the Crystallography Open Database and relaxing it with the learned potential PET-OMat"}, "ground_state": {"method": "r²SCAN+rVV10", "program": "dft", "energy_above_hull_meV_per_atom": 47, "band_gap_eV": 0.84, "band_gap_with_spin_orbit_eV": 0.77, "magnetic_order": "none"}, "notes_on_the_results": {"notes": ["The remaining notes are on the crystal's structure and ground state.", "The crystal's relaxation began in space group P1 with 5 atoms in the primitive cell, and ended within 0.03 Å of the higher symmetry of space group Imm2."]}, "run_times": {"this_property": ["HSE06 single point with band energies (5 atoms, 120 k-points, bands at 1 k-point): 8 s on 16 vCPUs (AMD EPYC).", "HSE06 single point with band energies (5 atoms, 36 k-points, bands at 3 k-points): 10 s on 16 vCPUs (Intel Xeon).", "HSE06+SOC single point with band energies (5 atoms, 36 k-points, bands at 3 k-points): 2.4 min on 16 vCPUs (Intel Xeon).", "Together these used 42 vCPU-minutes."]}}